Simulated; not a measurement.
{"formula": "La2O2(CN2)", "space_group": "P6_3/mmc", "property": "electric field gradients and quadrupole couplings", "method": {"name": "r²SCAN", "program": "dft", "known_error": "In our tests on 74 crystals, 83 quadrupole couplings of various elements lay typically 10% from the measured ones, and within 25% four times in five, though small ones can be far off."}, "notes": ["The gradients are for atoms at rest. Vzz is the tensor's principal value of largest size. A coupling is the size of eQVzz/h, for the isotope's tabulated quadrupole moment Q (Stone, IAEA, INDC(NDS)-0833, 2021).", "The remaining notes are on the crystal's structure and ground state.", "The gap in r²SCAN is typically 20 to 30% too narrow, by our tests."], "values": {"sites": {"La": {"Vzz_1e21_V_per_m2": 8.15, "asymmetry": 0.0, "isotope": "139La", "quadrupole_coupling_size_MHz": 40.6, "highest_NQR_line_MHz": 8.7}, "C": {"Vzz_1e21_V_per_m2": -4.06, "asymmetry": 0.0}, "O": {"Vzz_1e21_V_per_m2": -0.43, "asymmetry": 0.0, "isotope": "17O", "quadrupole_coupling_size_MHz": 0.269, "highest_NQR_line_MHz": 0.081}, "N": {"Vzz_1e21_V_per_m2": 1.33, "asymmetry": 0.0, "Vzz_axis": "along c (towards a neighbouring C)", "isotope": "14N", "quadrupole_coupling_size_MHz": 0.659, "highest_NQR_line_MHz": 0.494}}}, "structure": {"cell": {"a": 3.997, "c": 16.827}, "sites": [["La", "4f", "1/3", "2/3", 0.0913], ["C", "2b", 0, 0, 0.25], ["O", "4f", "1/3", "2/3", 0.5517], ["N", "4e", 0, 0, 0.177]], "relaxed_in": "r²SCAN", "starting_structure": "a guess, made by putting other elements into another crystal's structure, and relaxing or resizing it with learned potentials"}, "ground_state": {"method": "r²SCAN", "program": "dft", "energy_above_hull_meV_per_atom": 0, "magnetic_order": "none"}, "notes_on_the_results": {"notes": ["By Löwdin's projections, N's p orbital along the axis of Vzz holds 1.33 electrons, and the two across it 1.40 each on average. These counts move charge from anions to cations, so they compare only between sites with like neighbours, and to about 0.03 electron. In our tests an imbalance of under 0.2 electron followed the gradient poorly."]}, "run_times": {"this_property": ["r²SCAN single point with electric field gradients (14 atoms, 300 k-points): 8 s on 4 vCPUs (AMD EPYC).", "r²SCAN single point (14 atoms, 300 k-points): 15 s on 4 vCPUs (AMD EPYC).", "Together these used 92 vCPU-seconds."]}}